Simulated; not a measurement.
{"formula": "TaNbO5", "space_group": "Pnma", "property": "shifts of the vibrations at Γ with pressure", "method": {"name": "harmonic modes at Γ, from force constants by perturbation theory in r²SCAN, in cells with 2% less and more volume, with the shape and atoms relaxed", "program": "The DFT code, with our own scripts for the modes and their slopes", "known_error": "In our tests on 14 insulators without moments, half of 62 measured slopes, all under 10 cm⁻¹ per GPa, were met within 0.4, and nine in ten within 1.1."}, "notes": ["A Grüneisen parameter is −d ln ν/d ln V, and a slope is that times the frequency over the bulk modulus, both at zero pressure and 0 K.", "A line whose frequency is imaginary or zero is given no shift.", "In our tests, two codes' Grüneisen parameters differed by up to 0.15 for lines above 170 cm⁻¹, and mostly by up to 0.4 for those from 90 to 150, and none under 90 was compared. For a line near 90 cm⁻¹ that pressure softens fast, they were −5.9 and −4.4.", "Polar modes are taken at their transverse frequencies.", "A negative frequency is an imaginary one.", "Wavevectors q are in the reciprocal axes of the conventional cell.", "The values leave out spin–orbit coupling.", "The remaining notes are on the crystal's structure and ground state.", "Another structure of this formula, one from our own calculations in space group P-1, lies 87 meV per atom below the crystal.", "The gap in r²SCAN is typically 20 to 30% too narrow, by our tests."], "caution": "Some of these results are doubtful; see the notes after them.", "values": {"highest_mode_slope_cm-1_per_GPa": 9.2, "highest_mode_gruneisen_parameter": 0.99, "least_gruneisen_parameter_of_modes_from_50_cm-1": -26.0, "modes": [{"frequency_cm-1": -17, "symmetry": "Au", "allowed_in": "neither Raman nor infrared", "gruneisen_parameter": null, "slope_cm-1_per_GPa": null, "kinetic_energy_and_motion": "O 63%, Ta 30%"}, {"frequency_cm-1": -12, "symmetry": "B2u", "allowed_in": "infrared", "gruneisen_parameter": null, "slope_cm-1_per_GPa": null, "kinetic_energy_and_motion": "O 95%"}, {"frequency_cm-1": 51, "symmetry": "B2g", "allowed_in": "Raman", "gruneisen_parameter": -26.0, "slope_cm-1_per_GPa": -12.1, "kinetic_energy_and_motion": "O 77%"}, {"frequency_cm-1": 55, "symmetry": "Au", "allowed_in": "neither Raman nor infrared", "gruneisen_parameter": -18.1, "slope_cm-1_per_GPa": -9.0, "kinetic_energy_and_motion": "O 49%, Nb 34%, Ta 17%"}, {"frequency_cm-1": 60, "symmetry": "B3u", "allowed_in": "infrared", "gruneisen_parameter": -2.4, "slope_cm-1_per_GPa": -1.3, "kinetic_energy_and_motion": "Ta 47%, Nb 29%, O 24%"}, {"frequency_cm-1": 72, "symmetry": "B3g", "allowed_in": "Raman", "gruneisen_parameter": -5.7, "slope_cm-1_per_GPa": -3.8, "kinetic_energy_and_motion": "Ta 53%, O 46%"}, {"frequency_cm-1": 74, "symmetry": "B1g", "allowed_in": "Raman", "gruneisen_parameter": -6.5, "slope_cm-1_per_GPa": -4.3, "kinetic_energy_and_motion": "O 51%, Ta 48%"}, {"frequency_cm-1": 77, "symmetry": "B1g", "allowed_in": "Raman", "gruneisen_parameter": -11.7, "slope_cm-1_per_GPa": -8.2, "kinetic_energy_and_motion": "O 94%"}, {"frequency_cm-1": 89, "symmetry": "Ag", "allowed_in": "Raman", "gruneisen_parameter": -3.4, "slope_cm-1_per_GPa": -2.8, "kinetic_energy_and_motion": "Ta 69%, O 22%"}, {"frequency_cm-1": 103, "symmetry": "Au", "allowed_in": "neither Raman nor infrared", "gruneisen_parameter": 3.7, "slope_cm-1_per_GPa": 3.4, "kinetic_energy_and_motion": "O 48%, Nb 41%"}, {"frequency_cm-1": 108, "symmetry": "B2u", "allowed_in": "infrared", "gruneisen_parameter": 4.2, "slope_cm-1_per_GPa": 4.1, "kinetic_energy_and_motion": "Nb 58%, O 33%"}, {"frequency_cm-1": 114, "symmetry": "Ag", "allowed_in": "Raman", "gruneisen_parameter": -1.0, "slope_cm-1_per_GPa": -1.1, "kinetic_energy_and_motion": "Ta 41%, O 36%, Nb 23%"}, {"frequency_cm-1": 119, "symmetry": "B3g", "allowed_in": "Raman", "gruneisen_parameter": -3.6, "slope_cm-1_per_GPa": -3.9, "kinetic_energy_and_motion": "O 96%"}, {"frequency_cm-1": 129, "symmetry": "B1u", "allowed_in": "infrared", "gruneisen_parameter": -2.2, "slope_cm-1_per_GPa": -2.6, "kinetic_energy_and_motion": "Ta 48%, O 45%"}, {"frequency_cm-1": 130, "symmetry": "B2g", "allowed_in": "Raman", "gruneisen_parameter": -0.6, "slope_cm-1_per_GPa": -0.7, "kinetic_energy_and_motion": "Ta 73%"}, {"frequency_cm-1": 130, "symmetry": "Au", "allowed_in": "neither Raman nor infrared", "gruneisen_parameter": -5.5, "slope_cm-1_per_GPa": -6.5, "kinetic_energy_and_motion": "O 88%"}, {"frequency_cm-1": 157, "symmetry": "B2u", "allowed_in": "infrared", "gruneisen_parameter": -6.0, "slope_cm-1_per_GPa": -8.6, "kinetic_energy_and_motion": "O 100%"}, {"frequency_cm-1": 167, "symmetry": "B2g", "allowed_in": "Raman", "gruneisen_parameter": -0.9, "slope_cm-1_per_GPa": -1.4, "kinetic_energy_and_motion": "Ta 72%, O 24%"}, {"frequency_cm-1": 167, "symmetry": "Au", "allowed_in": "neither Raman nor infrared", "gruneisen_parameter": -4.1, "slope_cm-1_per_GPa": -6.3, "kinetic_energy_and_motion": "O 95%"}, {"frequency_cm-1": 168, "symmetry": "B1u", "allowed_in": "infrared", "gruneisen_parameter": 1.4, "slope_cm-1_per_GPa": 2.1, "kinetic_energy_and_motion": "Nb 52%, O 30%, Ta 18%"}, {"frequency_cm-1": 169, "symmetry": "B3u", "allowed_in": "infrared", "gruneisen_parameter": -2.9, "slope_cm-1_per_GPa": -4.4, "kinetic_energy_and_motion": "O 89%"}, {"frequency_cm-1": 183, "symmetry": "B2u", "allowed_in": "infrared", "gruneisen_parameter": -1.52, "slope_cm-1_per_GPa": -2.5, "kinetic_energy_and_motion": "O 85%"}, {"frequency_cm-1": 185, "symmetry": "B3g", "allowed_in": "Raman", "gruneisen_parameter": -0.71, "slope_cm-1_per_GPa": -1.2, "kinetic_energy_and_motion": "O 81%, Ta 16%"}, {"frequency_cm-1": 194, "symmetry": "B1u", "allowed_in": "infrared", "gruneisen_parameter": -2.31, "slope_cm-1_per_GPa": -4.1, "kinetic_energy_and_motion": "O 42%, Nb 34%, Ta 24%"}, {"frequency_cm-1": 195, "symmetry": "Ag", "allowed_in": "Raman", "gruneisen_parameter": -0.35, "slope_cm-1_per_GPa": -0.6, "kinetic_energy_and_motion": "Ta 46%, O 37%, Nb 17%"}, {"frequency_cm-1": 199, "symmetry": "B3u", "allowed_in": "infrared", "gruneisen_parameter": -0.27, "slope_cm-1_per_GPa": -0.5, "kinetic_energy_and_motion": "Nb 46%, O 31%, Ta 22%"}, {"frequency_cm-1": 200, "symmetry": "B1g", "allowed_in": "Raman", "gruneisen_parameter": -0.59, "slope_cm-1_per_GPa": -1.1, "kinetic_energy_and_motion": "O 82%, Ta 17%"}, {"frequency_cm-1": 231, "symmetry": "Ag", "allowed_in": "Raman", "gruneisen_parameter": 0.75, "slope_cm-1_per_GPa": 1.6, "kinetic_energy_and_motion": "O 79%, Nb 20%"}, {"frequency_cm-1": 239, "symmetry": "B2u", "allowed_in": "infrared", "gruneisen_parameter": -1.51, "slope_cm-1_per_GPa": -3.3, "kinetic_energy_and_motion": "O 99%"}, {"frequency_cm-1": 250, "symmetry": "Au", "allowed_in": "neither Raman nor infrared", "gruneisen_parameter": -0.12, "slope_cm-1_per_GPa": -0.3, "kinetic_energy_and_motion": "O 89%"}, {"frequency_cm-1": 250, "symmetry": "B1u", "allowed_in": "infrared", "gruneisen_parameter": 1.37, "slope_cm-1_per_GPa": 3.1, "kinetic_energy_and_motion": "O 63%, Ta 19%, Nb 18%"}, {"frequency_cm-1": 254, "symmetry": "B3u", "allowed_in": "infrared", "gruneisen_parameter": 0.54, "slope_cm-1_per_GPa": 1.3, "kinetic_energy_and_motion": "O 68%, Nb 24%"}, {"frequency_cm-1": 256, "symmetry": "B1u", "allowed_in": "infrared", "gruneisen_parameter": -0.88, "slope_cm-1_per_GPa": -2.0, "kinetic_energy_and_motion": "O 85%"}, {"frequency_cm-1": 264, "symmetry": "Au", "allowed_in": "neither Raman nor infrared", "gruneisen_parameter": -0.02, "slope_cm-1_per_GPa": -0.1, "kinetic_energy_and_motion": "O 81%, Ta 18%"}, {"frequency_cm-1": 264, "symmetry": "B1g", "allowed_in": "Raman", "gruneisen_parameter": 0.03, "slope_cm-1_per_GPa": 0.1, "kinetic_energy_and_motion": "O 69%, Ta 16%"}, {"frequency_cm-1": 264, "symmetry": "B3u", "allowed_in": "infrared", "gruneisen_parameter": 0.88, "slope_cm-1_per_GPa": 2.1, "kinetic_energy_and_motion": "O 46%, Nb 37%, Ta 17%"}, {"frequency_cm-1": 271, "symmetry": "B3u", "allowed_in": "infrared", "gruneisen_parameter": -1.14, "slope_cm-1_per_GPa": -2.8, "kinetic_energy_and_motion": "O 77%"}, {"frequency_cm-1": 291, "symmetry": "B3g", "allowed_in": "Raman", "gruneisen_parameter": 0.02, "slope_cm-1_per_GPa": 0.1, "kinetic_energy_and_motion": "O 79%, Ta 15%"}, {"frequency_cm-1": 296, "symmetry": "B3u", "allowed_in": "infrared", "gruneisen_parameter": 0.46, "slope_cm-1_per_GPa": 1.2, "kinetic_energy_and_motion": "O 82%"}, {"frequency_cm-1": 296, "symmetry": "Ag", "allowed_in": "Raman", "gruneisen_parameter": 0.47, "slope_cm-1_per_GPa": 1.3, "kinetic_energy_and_motion": "Nb 47%, O 46%"}, {"frequency_cm-1": 297, "symmetry": "B2u", "allowed_in": "infrared", "gruneisen_parameter": 0.1, "slope_cm-1_per_GPa": 0.3, "kinetic_energy_and_motion": "O 76%, Ta 24%"}, {"frequency_cm-1": 299, "symmetry": "B1u", "allowed_in": "infrared", "gruneisen_parameter": -1.04, "slope_cm-1_per_GPa": -2.8, "kinetic_energy_and_motion": "O 94%"}, {"frequency_cm-1": 300, "symmetry": "B2g", "allowed_in": "Raman", "gruneisen_parameter": 0.29, "slope_cm-1_per_GPa": 0.8, "kinetic_energy_and_motion": "O 53%, Nb 44%"}, {"frequency_cm-1": 305, "symmetry": "B2g", "allowed_in": "Raman", "gruneisen_parameter": 0.75, "slope_cm-1_per_GPa": 2.1, "kinetic_energy_and_motion": "Nb 49%, O 43%"}, {"frequency_cm-1": 317, "symmetry": "B3g", "allowed_in": "Raman", "gruneisen_parameter": -0.63, "slope_cm-1_per_GPa": -1.8, "kinetic_energy_and_motion": "O 78%, Nb 20%"}, {"frequency_cm-1": 321, "symmetry": "B2u", "allowed_in": "infrared", "gruneisen_parameter": 0.22, "slope_cm-1_per_GPa": 0.7, "kinetic_energy_and_motion": "O 100%"}, {"frequency_cm-1": 323, "symmetry": "Ag", "allowed_in": "Raman", "gruneisen_parameter": 0.56, "slope_cm-1_per_GPa": 1.6, "kinetic_energy_and_motion": "O 52%, Nb 32%, Ta 16%"}, {"frequency_cm-1": 323, "symmetry": "B1u", "allowed_in": "infrared", "gruneisen_parameter": 0.67, "slope_cm-1_per_GPa": 2.0, "kinetic_energy_and_motion": "O 81%, Ta 18%"}, {"frequency_cm-1": 330, "symmetry": "B2g", "allowed_in": "Raman", "gruneisen_parameter": 1.51, "slope_cm-1_per_GPa": 4.5, "kinetic_energy_and_motion": "O 64%, Nb 21%"}, {"frequency_cm-1": 336, "symmetry": "B3g", "allowed_in": "Raman", "gruneisen_parameter": 1.13, "slope_cm-1_per_GPa": 3.5, "kinetic_energy_and_motion": "Nb 68%, O 31%"}, {"frequency_cm-1": 338, "symmetry": "B1g", "allowed_in": "Raman", "gruneisen_parameter": 0.09, "slope_cm-1_per_GPa": 0.3, "kinetic_energy_and_motion": "O 67%, Nb 32%"}, {"frequency_cm-1": 340, "symmetry": "B1g", "allowed_in": "Raman", "gruneisen_parameter": 0.87, "slope_cm-1_per_GPa": 2.7, "kinetic_energy_and_motion": "Nb 50%, O 48%"}, {"frequency_cm-1": 348, "symmetry": "Au", "allowed_in": "neither Raman nor infrared", "gruneisen_parameter": 0.09, "slope_cm-1_per_GPa": 0.3, "kinetic_energy_and_motion": "O 97%"}, {"frequency_cm-1": 358, "symmetry": "B2g", "allowed_in": "Raman", "gruneisen_parameter": 0.02, "slope_cm-1_per_GPa": 0.1, "kinetic_energy_and_motion": "O 90%"}, {"frequency_cm-1": 361, "symmetry": "Ag", "allowed_in": "Raman", "gruneisen_parameter": 0.85, "slope_cm-1_per_GPa": 2.8, "kinetic_energy_and_motion": "O 58%, Nb 41%"}, {"frequency_cm-1": 366, "symmetry": "Ag", "allowed_in": "Raman", "gruneisen_parameter": 0.79, "slope_cm-1_per_GPa": 2.6, "kinetic_energy_and_motion": "O 91%"}, {"frequency_cm-1": 375, "symmetry": "B1u", "allowed_in": "infrared", "gruneisen_parameter": -0.05, "slope_cm-1_per_GPa": -0.2, "kinetic_energy_and_motion": "O 99%"}, {"frequency_cm-1": 378, "symmetry": "B3u", "allowed_in": "infrared", "gruneisen_parameter": -0.1, "slope_cm-1_per_GPa": -0.3, "kinetic_energy_and_motion": "O 98%"}, {"frequency_cm-1": 383, "symmetry": "B2g", "allowed_in": "Raman", "gruneisen_parameter": 0.84, "slope_cm-1_per_GPa": 2.9, "kinetic_energy_and_motion": "O 55%, Nb 45%"}, {"frequency_cm-1": 389, "symmetry": "B3u", "allowed_in": "infrared", "gruneisen_parameter": 0.71, "slope_cm-1_per_GPa": 2.5, "kinetic_energy_and_motion": "O 82%"}, {"frequency_cm-1": 418, "symmetry": "B1u", "allowed_in": "infrared", "gruneisen_parameter": 0.69, "slope_cm-1_per_GPa": 2.6, "kinetic_energy_and_motion": "O 61%, Nb 37%"}, {"frequency_cm-1": 520, "symmetry": "Au", "allowed_in": "neither Raman nor infrared", "gruneisen_parameter": 3.58, "slope_cm-1_per_GPa": 16.9, "kinetic_energy_and_motion": "O 99%; stretches Nb–O"}, {"frequency_cm-1": 521, "symmetry": "B2u", "allowed_in": "infrared", "gruneisen_parameter": 3.65, "slope_cm-1_per_GPa": 17.3, "kinetic_energy_and_motion": "O 99%; stretches Nb–O"}, {"frequency_cm-1": 610, "symmetry": "B3u", "allowed_in": "infrared", "gruneisen_parameter": 1.98, "slope_cm-1_per_GPa": 11.0, "kinetic_energy_and_motion": "O 94%; stretches Nb–O"}, {"frequency_cm-1": 619, "symmetry": "B1u", "allowed_in": "infrared", "gruneisen_parameter": 2.11, "slope_cm-1_per_GPa": 11.9, "kinetic_energy_and_motion": "O 93%; stretches Nb–O"}, {"frequency_cm-1": 666, "symmetry": "Ag", "allowed_in": "Raman", "gruneisen_parameter": 2.01, "slope_cm-1_per_GPa": 12.2, "kinetic_energy_and_motion": "O 89%; stretches Ta–O and Nb–O"}, {"frequency_cm-1": 669, "symmetry": "B3u", "allowed_in": "infrared", "gruneisen_parameter": 1.97, "slope_cm-1_per_GPa": 11.9, "kinetic_energy_and_motion": "O 90%; stretches Ta–O"}, {"frequency_cm-1": 689, "symmetry": "B1u", "allowed_in": "infrared", "gruneisen_parameter": 1.85, "slope_cm-1_per_GPa": 11.6, "kinetic_energy_and_motion": "O 91%; stretches Ta–O and Nb–O"}, {"frequency_cm-1": 707, "symmetry": "B2g", "allowed_in": "Raman", "gruneisen_parameter": 1.57, "slope_cm-1_per_GPa": 10.1, "kinetic_energy_and_motion": "O 90%; stretches Ta–O and Nb–O"}, {"frequency_cm-1": 710, "symmetry": "B2u", "allowed_in": "infrared", "gruneisen_parameter": 1.02, "slope_cm-1_per_GPa": 6.6, "kinetic_energy_and_motion": "O 90%; stretches Ta–O and Nb–O"}, {"frequency_cm-1": 712, "symmetry": "B3g", "allowed_in": "Raman", "gruneisen_parameter": 0.94, "slope_cm-1_per_GPa": 6.1, "kinetic_energy_and_motion": "O 89%; stretches Ta–O and Nb–O"}, {"frequency_cm-1": 719, "symmetry": "Au", "allowed_in": "neither Raman nor infrared", "gruneisen_parameter": 1.02, "slope_cm-1_per_GPa": 6.7, "kinetic_energy_and_motion": "O 90%; stretches Ta–O and Nb–O"}, {"frequency_cm-1": 720, "symmetry": "B1g", "allowed_in": "Raman", "gruneisen_parameter": 0.93, "slope_cm-1_per_GPa": 6.1, "kinetic_energy_and_motion": "O 89%; stretches Ta–O and Nb–O"}, {"frequency_cm-1": 724, "symmetry": "Ag", "allowed_in": "Raman", "gruneisen_parameter": 1.47, "slope_cm-1_per_GPa": 9.7, "kinetic_energy_and_motion": "O 91%; stretches Ta–O and Nb–O"}, {"frequency_cm-1": 946, "symmetry": "B2g", "allowed_in": "Raman", "gruneisen_parameter": 1.05, "slope_cm-1_per_GPa": 9.0, "kinetic_energy_and_motion": "O 95%; stretches Ta–O and Nb–O"}, {"frequency_cm-1": 973, "symmetry": "B3u", "allowed_in": "infrared", "gruneisen_parameter": 0.86, "slope_cm-1_per_GPa": 7.6, "kinetic_energy_and_motion": "O 100%; stretches Ta–O and Nb–O"}, {"frequency_cm-1": 973, "symmetry": "B1u", "allowed_in": "infrared", "gruneisen_parameter": 0.99, "slope_cm-1_per_GPa": 8.8, "kinetic_energy_and_motion": "O 95%; stretches Nb–O"}, {"frequency_cm-1": 1008, "symmetry": "B2g", "allowed_in": "Raman", "gruneisen_parameter": 0.72, "slope_cm-1_per_GPa": 6.6, "kinetic_energy_and_motion": "O 97%; stretches Ta–O and Nb–O"}, {"frequency_cm-1": 1011, "symmetry": "B3u", "allowed_in": "infrared", "gruneisen_parameter": 1.12, "slope_cm-1_per_GPa": 10.3, "kinetic_energy_and_motion": "O 96%; stretches Nb–O"}, {"frequency_cm-1": 1021, "symmetry": "Ag", "allowed_in": "Raman", "gruneisen_parameter": 0.74, "slope_cm-1_per_GPa": 6.9, "kinetic_energy_and_motion": "O 99%; stretches Ta–O and Nb–O"}, {"frequency_cm-1": 1021, "symmetry": "B1u", "allowed_in": "infrared", "gruneisen_parameter": 0.99, "slope_cm-1_per_GPa": 9.2, "kinetic_energy_and_motion": "O 98%; stretches Nb–O and Ta–O"}], "bulk_modulus_GPa": 110, "percent_change_of_axes_for_1_percent_of_volume": {"a": 0.34, "b": 0.21, "c": 0.45}}, "structure": {"cell": {"a": 12.286, "b": 5.707, "c": 7.137}, "sites": [["Ta", "4c", 0.1552, 0.25, 0.4679], ["Nb", "4c", 0.4448, 0.25, 0.6501], ["O", "4a", 0, 0, 0], ["O", "4c", 0.0772, 0.25, 0.6899], ["O", "4c", 0.3037, 0.25, 0.5183], ["O", "8d", 0.1198, 0.511, 0.3323]], "relaxed_in": "r²SCAN", "starting_structure": "a calculated one from the Materials Project"}, "ground_state": {"method": "r²SCAN", "program": "dft", "energy_above_hull_meV_per_atom": 89, "magnetic_order": "none"}, "notes_on_the_results": {"notes": ["The lowest frequency is too near zero to tell whether the crystal would distort, since for such a vibration a real one under 26 cm⁻¹ can't be told from an imaginary one.", "Its harmonic spectrum, by frozen waves, has a mode of 23i cm⁻¹ at q = (1/2, 0, 1/2), so the crystal may distort at 0 K, and all of this is for the undistorted structure."]}, "run_times": {"this_property": ["r²SCAN relaxation in a fixed cell, 8 runs (28 atoms, 80 k-points): from 21 s (4 steps) to 41 s (5 steps) on 16 vCPUs, summing to 4.0 min.", "r²SCAN DFPT Γ-point phonons with their ground state, 3 runs (28 atoms, 36 k-points): 1.9 to 2.9 min each on 16 vCPUs (Intel Xeon), summing to 7.3 min.", "Together these used 3.0 vCPU-hours."]}}